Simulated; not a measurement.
{"material": "amorphous Si₉₅Zr₅ oxynitride with 23% N", "nominal_atomic_percent": {"N": 14.77, "O": 49.44, "Si": 34.0, "Zr": 1.79}, "how_its_cells_were_made": "The learned potential PET-MAD-S 1.6 cooled 6 melts of about 97 atoms (starting temperature 3900 to 4500 K) at 85 to 99 K/ps, with its pressure corrected to DFT's, to 45% of their starting temperature, and then to 300 K in a few ps. VASP, in r²SCAN+rVV10 without spin, then relaxed each glass's atoms and volume at 0 K. Springs kept the hot anions from pairing. So fast a quench leaves more disorder than a real glass has, and the composition may really crystallise or unmix.", "cell": "Number 2 of 6. One cell's values scatter about the glass's.", "atoms_in_the_cell": {"N": 16, "O": 50, "Si": 35, "Zr": 2}, "structure": {"method": "A learned potential's quench, last relaxed in r²SCAN+rVV10 by our DFT code.", "cubic_cell_side_angstrom": 11.074, "positions_angstrom": {"N": [[9.53, 7.3, 1.0], [7.8, 10.95, 2.18], [5.04, 5.61, 2.9], [3.49, 1.54, 6.19], [2.17, 1.48, 1.97], [6.68, 3.34, 3.72], [7.61, 5.44, 1.8], [5.57, 3.33, 1.39], [8.75, 4.65, 7.1], [4.74, 0.37, 1.93], [6.46, 3.38, 6.83], [4.03, 7.83, 0.99], [10.38, 4.25, 4.8], [6.3, 1.35, 10.98], [0.33, 5.55, 11.03], [7.66, 6.75, 10.18]], "O": [[7.58, 2.23, 8.9], [4.59, 3.96, 5.24], [5.25, 3.35, 9.45], [5.82, 1.35, 5.11], [9.58, 1.99, 6.09], [8.39, 9.38, 10.99], [0.34, 5.47, 7.13], [10.33, 0.5, 1.15], [9.74, 6.82, 5.9], [4.04, 10.19, 10.44], [3.92, 6.54, 5.26], [10.95, 6.14, 2.7], [8.3, 2.2, 1.22], [1.16, 1.07, 10.52], [0.76, 3.73, 2.61], [9.3, 1.77, 3.46], [8.8, 7.29, 3.65], [3.05, 5.45, 0.7], [7.19, 8.17, 1.93], [8.96, 10.13, 7.74], [0.56, 1.8, 4.33], [2.99, 11.06, 4.01], [10.62, 10.52, 9.66], [2.35, 3.94, 6.71], [5.23, 7.86, 9.59], [4.18, 10.27, 6.19], [3.84, 1.64, 10.89], [1.8, 7.97, 5.74], [7.15, 8.34, 7.97], [2.15, 4.95, 9.11], [1.45, 10.59, 5.98], [1.98, 3.39, 0.0], [9.85, 8.06, 9.33], [2.49, 9.92, 1.74], [1.63, 5.62, 4.45], [2.73, 3.07, 4.09], [5.58, 5.68, 0.19], [6.34, 5.86, 8.02], [2.71, 7.74, 3.28], [10.61, 9.03, 4.9], [8.08, 8.84, 5.58], [1.15, 7.84, 1.16], [6.62, 10.65, 6.67], [7.68, 3.95, 10.58], [6.0, 9.75, 0.4], [0.2, 3.19, 8.22], [6.47, 5.65, 5.41], [9.52, 1.8, 10.11], [0.24, 9.01, 7.53], [5.32, 1.19, 7.95]], "Si": [[8.32, 6.98, 2.16], [10.18, 2.48, 4.66], [2.92, 0.08, 5.62], [2.23, 1.9, 0.32], [10.68, 0.7, 10.64], [10.08, 5.29, 6.22], [1.55, 2.45, 3.21], [3.15, 3.06, 5.65], [2.46, 6.98, 4.67], [1.82, 4.96, 10.75], [5.02, 0.17, 0.22], [5.18, 2.71, 10.95], [6.06, 2.55, 8.27], [9.31, 8.03, 4.96], [6.57, 7.2, 8.92], [7.46, 9.61, 1.23], [0.03, 6.63, 1.12], [4.75, 8.75, 10.84], [10.19, 9.44, 8.56], [7.92, 2.28, 10.64], [5.22, 0.44, 6.48], [5.01, 5.57, 4.62], [1.29, 4.39, 7.87], [6.3, 4.46, 2.47], [7.08, 5.01, 6.85], [0.38, 4.96, 3.62], [2.54, 8.32, 1.78], [4.4, 6.13, 1.25], [7.22, 5.41, 0.11], [7.66, 9.51, 6.98], [8.91, 7.85, 10.61], [3.14, 0.14, 2.45], [9.07, 0.99, 2.05], [6.03, 2.96, 5.21], [0.74, 9.15, 6.01]], "Zr": [[9.39, 2.78, 7.87], [6.34, 1.56, 2.42]]}}, "density": {"method": "The volume that VASP's r²SCAN+rVV10 gave after the learned potential's quench.", "known_error": "It was 4% from the measured density (root mean square) in 45 oxide glasses and dense films.", "g_per_cm3": 2.68}, "thermal_conductivity": {"method": "Calculated by the harmonic theory of Allen and Feldman, in r²SCAN+rVV10 without spin, by our plane-wave PAW DFT code. That relaxed the cell's atoms again at its volume, to 0.003 eV/Å, and found its force constants by perturbation theory, at 500 eV and Γ. They were interpolated to 4×4×4 wavevectors, with the long-ranged forces of the Born charges. A mode's diffusivity sums its couplings to the others by the heat flux, and we gave that sum's delta function a Gaussian's standard deviation of 1.6 meV, which is four spacings of the lower half of the modes. The modes have Bose–Einstein statistics, and the structure is frozen at every temperature. Anharmonicity, the long free paths of sound waves, any electrons' heat and a film's interfaces are left out.", "known_error": "It usually reads low, and it failed its check on films. For about 55 bulk oxide glasses at room temperature, it gave a median 0.8 of the measured value, and 0.65 to 1.1 for eight in ten. About a quarter of those were measured as diffusivities, which we multiplied by our own heat capacities. For 19 oxide and nitride films the median was 0.8 too, but that range was 0.5 to 1.6, and it predicted the changes between one laboratory's films no better than assuming none. In–Zn and In–Ga–Zn oxides read 0.45 to 0.75, and no oxide of Hf or Zr could be checked. Other temperatures are nearly unchecked, and the cold values can be much lower still, as Si₃N₄'s was at 100 K.", "cautions": ["Some of these results are doubtful; see the notes after them."], "at_300_k_w_per_m_k": 0.997, "along_x_y_and_z_at_300_k_w_per_m_k": [0.972, 1.0, 1.02], "by_temperature_w_per_m_k": {"100 K": 0.442, "150 K": 0.648, "200 K": 0.8, "250 K": 0.912, "300 K": 0.997, "400 K": 1.11, "500 K": 1.19, "600 K": 1.23}, "notes_on_the_results": {"cautions": ["In this cell, some interpolated modes away from Γ are imaginary, and are left out."]}}, "dielectric_response": {"method": "Perturbation theory in r²SCAN+rVV10 by our DFT code, on a shifted 2×2×2 mesh, with the ions' part from the harmonic modes at Γ. One soft mode can dominate that part in a cell.", "known_error": "These weren't themselves checked against measurements. In 356 oxide cells both constants were a median 2% above those of a method in VASP, whose static constant erred by about 25% against measured oxides. That one was 1.6 to 1.8 times too high for five of nine films with much La or Zr, and only 0.4 to 0.6 of the four highest measured constants, those of Nb₂O₅, SrTa₂O₆, LaLuO₃ and a bismuth borate.", "electronic_dielectric_constant": 2.72, "static_dielectric_constant": 5.84, "mean_born_charges_e": {"N": -2.08, "O": -1.78, "Si": 3.27, "Zr": 3.88}}, "run_times": ["r²SCAN+rVV10 relaxation, perturbation theory with a field and Allen–Feldman sums in our DFT code (103 atoms): 447 s on 16 vCPUs (AMD EPYC)."]}